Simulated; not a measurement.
{"layers_of": "NO", "formula": "NO", "series": "Only the coverage changes.", "face": "HfN(100)", "about": "Part of a network of reactions for the thermal atomic layer deposition of HfN on itself. The slab was cut from the crystal at rev-vdW-DF2's lattice (a = 4.529 Å), and is 6.9 Å thick, with its lowest 50% of atoms held and Hf and N outermost. In rev-vdW-DF2 it had the lowest surface energy of 6 endings with the film's own formula, of 6 low-index faces that aren't polar, each in its smallest cell. In rev-vdW-DF2's tests of this slab with Cl, CO and an adatom, a finer k-mesh than the energies' moved an energy of adsorption by up to 0.02 eV (1.1%), a wider cell (where the site was the same) by 0.01 eV (0.6%), and more held layers by 0.07 eV (3.0%), where the percentages are of those energies' mean size. Its low work function can bring the program's warning of density in the vacuum, but 7.5 Å more vacuum moved the energies of NH₃, NH₂ and Br by at most 0.001 eV (0.1% of their binding). Vibrations are taken on a rigid slab, so by the reduced mass the stretch of a bond to one of its N, other than H's, can be a quarter or more too low.", "method": "Plane-wave PAW DFT in our DFT code. rev-vdW-DF2 made the structures and vibrations, from starts that learned potentials proposed, and r²SCAN+rVV10, optB88-vdW and RPBE are single points on those structures. optB88-vdW is close kin to rev-vdW-DF2, so their agreement shows little. RPBE has no dispersion, so it binds large fragments too weakly, to the slab and to each other. A star marks what is adsorbed. Energies are electronic, with no zero-point energy unless they say so. PET-MAD ran with D3 dispersion. The slab is Hf40N40, with its lowest 40 atoms held, in a cell of 1.03 nm² by 25 Å, with a dipole correction. Its k-mesh is 2×2 shifted for structures and 3×3 for energies, which are extrapolated from a Gaussian smearing of 0.2 eV. Each energy had a search for lower electronic states. rev-vdW-DF2's also tested for a magnet, and the other methods have spin only where it found one. Each layer is the lowest that was found with every copy whole and touching the slab, and with no atom of the slab over about 1.8 Å from its site. It has to repeat with the cell, so an order that doesn't fit is missed. Copies may not come within bonding distance, of about 1.25 single bonds, except by metal, Si or B atoms, or as bare P. Nothing here tests a layer against breaking up, or against a compound of the film.", "known_errors": ["Against 9 binding energies of H, O and small molecules on Ru, Rh and Ir, derived from measurements, the mean absolute error was 0.33 eV (29% of the mean size) in rev-vdW-DF2, 0.49 (43%) in r²SCAN+rVV10, 0.33 (29%) in optB88-vdW and 0.29 (25%) in RPBE. In rev-vdW-DF2, all of them were too strong. RPBE's error is mostly that of NH₃ and two alkanes, which it binds too weakly or not at all. In rev-vdW-DF2, 7 differences between them of over 0.2 eV (0.61 on average) were 25% off, and 100% had the right sign. So rev-vdW-DF2 missed our pass mark (0.2 eV and 25%, with differences under 50% off and 85% right in sign). Trends between faces are barely tested. No measured case had a halogen, a precursor or a large ligand, or was on Mo or a compound.", "Against the 7 densest layers seen in vacuum on Ru and Rh, the mean absolute error was 0.10 of a layer (17% of the mean size) in rev-vdW-DF2, 0.14 (23%) in r²SCAN+rVV10, 0.10 (17%) in optB88-vdW and 0.08 (14%) in RPBE. Ours end where one more molecule binds by under 30 kT, partly at assumed temperatures, and Cl's and Br's were 56% and 31% too dense in rev-vdW-DF2, though slow sticking may limit the measured ones. Against 2 measured falls of binding with coverage on Ru, the mean absolute error was 0.18 eV (41% of the mean size) in rev-vdW-DF2, 0.15 (34%) in r²SCAN+rVV10, 0.18 (40%) in optB88-vdW and 0.07 (16%) in RPBE. So rev-vdW-DF2 met our pass mark (20% in the layers, and 0.2 eV and 50% in the falls). No measured case was of a large ligand, or on Mo or a compound.", "For 42 random fragments and faces, a search twice as long from another seed differed by 0.010 eV a copy on average over 216 counts (4% of their mean change with coverage), and 0.24 at worst, where no atom of the slab had moved by over 0.8 Å. Where one had, it was 0.037 eV a copy on average over 69 counts (11% of their mean change with coverage), and 0.23 at worst.", "In 54 random cases with no spin in the narrower cells, VASP's r²SCAN+rVV10 gave the changes in a copy's mean energy with coverage within 0.011 eV of this program's on average (2.4% of their mean size), and 0.05 eV at worst."], "search": "At each count the learned potential PET-MAD began 64 to 112 relaxations, of ordered and random arrangements and of changes to the lowest. Another learned potential also ranked the lowest, with short anneals. DFT relaxed up to 4 of each count, and a lower one may exist.", "reaction": "NO(g) → NO*", "how_to_read": "A further copy's energy is the mean for those added since the row before. Structures have z from the clean slab's highest atom. Only the last listed copy vibrates, with everything else still, and it needn't be a typical one.", "clean_face_in_rev-vdW-DF2": {"sides_Å": [[10.13, 0.0], [0.0, 10.13]], "repeats_of_its_smallest_cell": 10, "work_function_eV": 2.87, "highest_atoms_Å": "Hf 6.09 7.09 -2.32; Hf 7.10 4.05 -2.32; Hf 8.11 1.01 -2.32; Hf 3.05 6.08 -2.32; Hf 4.06 3.04 -2.32; Hf 5.07 0.00 -2.32; Hf 0.01 5.06 -2.32; Hf 1.02 2.03 -2.32; Hf 2.03 9.12 -2.32; Hf 9.12 8.10 -2.32; N 7.10 9.12 -2.30; N 8.11 6.08 -2.30; N 9.13 3.04 -2.30; N 4.06 8.10 -2.30; N 5.07 5.06 -2.30; N 6.09 2.03 -2.30; N 1.02 7.09 -2.30; N 2.03 4.05 -2.30; N 3.05 1.01 -2.30; N 0.01 0.00 -2.30; Hf 7.10 9.11 -0.14; Hf 8.11 6.08 -0.14; Hf 9.12 3.04 -0.14; Hf 4.06 8.10 -0.14; Hf 5.07 5.06 -0.14; Hf 6.09 2.02 -0.14; Hf 1.02 7.09 -0.14; Hf 2.03 4.05 -0.14; Hf 3.05 1.01 -0.14; Hf 0.01 0.00 -0.14; N 6.09 7.09 0.00; N 7.10 4.05 0.00; N 8.11 1.01 0.00; N 3.05 6.08 0.00; N 4.06 3.04 0.00; N 5.07 0.00 0.00; N 0.01 5.06 0.00; N 1.02 2.02 0.00; N 2.04 9.11 0.00; N 9.13 8.10 0.00"}, "layers": [{"copies": 1, "per_nm²": 1.0, "each_further_copy_eV": {"rev-vdW-DF2": -2.98, "r²SCAN+rVV10": -3.33, "optB88-vdW": -3.13, "RPBE": -2.39, "range": "0.94 eV, 32% of their mean size (0.35 eV without RPBE)", "signs": "agree"}, "in_rev-vdW-DF2": {"copies_by_their_bonds": {"N to 2 Hf; O to 1 Hf": 1}, "bonds_to_the_slab_Å": {"N–Hf": "1.96 to 2.40", "O–Hf": "2.06"}, "mean_bader_charge_e": -1.34, "work_function_eV": 3.55, "largest_move_of_a_slab_atom_Å": 0.38, "the_last_copy's_wavenumbers_cm-1": "118 285 387 448 499 1022", "structure_Å": "N 7.97 2.66 1.74; O 6.75 2.26 2.19"}}, {"copies": 2, "per_nm²": 1.9, "each_further_copy_eV": {"rev-vdW-DF2": -2.97, "r²SCAN+rVV10": -3.3, "optB88-vdW": -3.12, "RPBE": -2.34, "range": "0.96 eV, 33% of their mean size (0.33 eV without RPBE)", "signs": "agree"}, "mean_of_all_copies_eV": {"rev-vdW-DF2": -2.97, "r²SCAN+rVV10": -3.32, "optB88-vdW": -3.13, "RPBE": -2.37}, "in_rev-vdW-DF2": {"copies_by_their_bonds": {"N to 2 Hf; O to 1 Hf": 2}, "bonds_to_the_slab_Å": {"N–Hf": "1.96 to 2.38", "O–Hf": "2.06"}, "to_the_nearest_other_copy_Å": "4.14", "mean_bader_charge_e": -1.3, "work_function_eV": 4.3, "largest_move_of_a_slab_atom_Å": 0.39, "the_last_copy's_wavenumbers_cm-1": "118 291 395 452 502 1045", "structure_Å": "N 1.89 0.64 1.73; O 0.68 0.24 2.20; N 7.50 7.94 1.73; O 7.89 6.73 2.19"}}, {"copies": 3, "per_nm²": 2.9, "each_further_copy_eV": {"rev-vdW-DF2": -2.96, "r²SCAN+rVV10": -3.29, "optB88-vdW": -3.12, "RPBE": -2.37, "range": "0.92 eV, 31% of their mean size (0.33 eV without RPBE)", "signs": "agree"}, "mean_of_all_copies_eV": {"rev-vdW-DF2": -2.97, "r²SCAN+rVV10": -3.31, "optB88-vdW": -3.13, "RPBE": -2.37}, "in_rev-vdW-DF2": {"copies_by_their_bonds": {"N to 2 Hf; O to 1 Hf": 3}, "bonds_to_the_slab_Å": {"N–Hf": "1.95 to 2.39", "O–Hf": "2.04 to 2.06"}, "to_the_nearest_other_copy_Å": "3.82 to 4.03", "mean_bader_charge_e": -1.26, "work_function_eV": 5.08, "largest_move_of_a_slab_atom_Å": 0.42, "the_last_copy's_wavenumbers_cm-1": "125 300 405 460 509 1063", "structure_Å": "N 8.59 4.95 1.71; O 9.07 3.78 2.17; N 2.89 7.71 1.74; O 1.69 7.32 2.21; N 6.65 0.11 1.72; O 6.18 1.28 2.18"}}, {"copies": 4, "per_nm²": 3.9, "each_further_copy_eV": {"rev-vdW-DF2": -2.62, "r²SCAN+rVV10": -2.86, "optB88-vdW": -2.77, "RPBE": -2.02, "range": "0.84 eV, 33% of their mean size (0.24 eV without RPBE)", "signs": "agree"}, "mean_of_all_copies_eV": {"rev-vdW-DF2": -2.88, "r²SCAN+rVV10": -3.2, "optB88-vdW": -3.04, "RPBE": -2.28}, "in_rev-vdW-DF2": {"copies_by_their_bonds": {"N to 2 Hf; O to 1 Hf": 4}, "bonds_to_the_slab_Å": {"N–Hf": "1.96 to 2.38", "O–Hf": "2.06"}, "to_the_nearest_other_copy_Å": "4.01", "mean_bader_charge_e": -1.21, "work_function_eV": 5.74, "largest_move_of_a_slab_atom_Å": 0.39, "the_last_copy's_wavenumbers_cm-1": "119 305 406 463 508 1076", "structure_Å": "N 4.92 1.65 1.72; O 3.73 1.26 2.19; N 9.50 1.88 1.72; O 9.89 0.69 2.19; N 9.27 6.46 1.72; O 10.46 6.85 2.19; N 4.69 6.22 1.72; O 4.30 7.41 2.19"}}, {"copies": 5, "per_nm²": 4.9, "each_further_copy_eV": {"rev-vdW-DF2": -2.11, "r²SCAN+rVV10": -2.16, "optB88-vdW": -2.24, "RPBE": -1.44, "range": "0.80 eV, 40% of their mean size (0.13 eV without RPBE)", "signs": "agree"}, "mean_of_all_copies_eV": {"rev-vdW-DF2": -2.72, "r²SCAN+rVV10": -2.99, "optB88-vdW": -2.88, "RPBE": -2.11}, "in_rev-vdW-DF2": {"copies_by_their_bonds": {"N to 2 Hf; O to 1 Hf": 5}, "bonds_to_the_slab_Å": {"N–Hf": "1.95 to 2.41", "O–Hf": "2.06 to 2.10"}, "to_the_nearest_other_copy_Å": "3.14 to 3.79", "mean_bader_charge_e": -1.11, "work_function_eV": 6.0, "largest_move_of_a_slab_atom_Å": 0.42, "the_last_copy's_wavenumbers_cm-1": "120 287 395 423 480 1143", "structure_Å": "N 6.52 0.91 1.72; O 6.97 -0.24 2.21; N 4.62 6.18 1.72; O 4.17 7.34 2.20; N 1.90 0.62 1.72; O 0.72 0.30 2.20; N 0.17 3.45 1.77; O 1.32 3.81 2.26; N 9.28 6.46 1.73; O 10.46 6.79 2.18"}}, {"copies": 6, "per_nm²": 5.8, "mean_of_all_copies_eV": {"rev-vdW-DF2": -2.66, "r²SCAN+rVV10": -3.11, "optB88-vdW": -2.91, "RPBE": -2.1}, "in_rev-vdW-DF2": {"copies_by_their_bonds": {"N to 2 Hf; O to 2 Hf": 5, "N to 2 Hf; O to 1 Hf": 1}, "bonds_to_the_slab_Å": {"N–Hf": "2.00 to 2.25", "O–Hf": "2.03 to 2.21"}, "to_the_nearest_other_copy_Å": "2.88 to 3.24", "mean_bader_charge_e": -1.45, "work_function_eV": 6.26, "moment_of_the_cell_μB": 0.96, "largest_move_of_a_slab_atom_Å": 1.6, "the_last_copy_is_bonded": "N to 2 Hf; O to 2 Hf", "the_last_copy's_wavenumbers_cm-1": "274 328 404 437 536 838", "structure_Å": "N 6.44 0.81 1.91; O 5.02 1.12 2.10; N 1.25 0.99 1.81; O 2.09 2.16 1.95; N 8.59 4.75 1.92; O 9.06 3.60 2.35; N 2.27 7.78 1.88; O 3.14 8.87 2.28; N 4.03 4.29 1.75; O 4.59 5.58 2.09; N 7.40 7.76 2.02; O 6.01 8.09 2.25"}}, {"copies": 7, "per_nm²": 6.8, "mean_of_all_copies_eV": {"rev-vdW-DF2": -2.52, "r²SCAN+rVV10": -2.9, "optB88-vdW": -2.72, "RPBE": -1.87}, "in_rev-vdW-DF2": {"copies_by_their_bonds": {"N to 2 Hf; O to 2 Hf": 5, "N to 4 Hf and 1 N; O to 2 Hf": 1, "N to 3 Hf and 1 N; O to 2 Hf": 1}, "bonds_to_the_slab_Å": {"N–Hf": "1.96 to 2.73", "N–N": "1.44 to 1.50", "O–Hf": "2.04 to 2.28"}, "to_the_nearest_other_copy_Å": "2.57 to 2.97", "mean_bader_charge_e": -1.43, "work_function_eV": 6.04, "largest_move_of_a_slab_atom_Å": 1.42, "the_last_copy_is_bonded": "N to 3 Hf and 1 N; O to 2 Hf", "the_last_copy's_wavenumbers_cm-1": "269 280 386 456 679 830", "structure_Å": "N 2.08 7.67 1.97; O 0.95 8.53 2.10; N 4.68 0.97 1.92; O 3.74 -0.06 2.07; N 8.47 7.62 1.85; O 8.55 8.99 2.10; N 3.62 4.60 1.76; O 4.89 4.01 2.07; N 8.36 4.17 2.15; O 7.64 2.91 2.22; N 5.78 6.83 1.14; O 5.74 8.06 1.86; N 1.41 1.89 1.18; O 0.15 1.79 1.91"}}, {"copies": 8, "per_nm²": 7.8, "mean_of_all_copies_eV": {"rev-vdW-DF2": -2.42, "r²SCAN+rVV10": -2.87, "optB88-vdW": -2.67, "RPBE": -1.8}, "in_rev-vdW-DF2": {"copies_by_their_bonds": {"N to 2 Hf; O to 2 Hf": 5, "N to 3 Hf; O to 2 Hf": 3}, "bonds_to_the_slab_Å": {"N–Hf": "1.92 to 2.74", "O–Hf": "2.02 to 2.28"}, "to_the_nearest_other_copy_Å": "2.35 to 2.78", "mean_bader_charge_e": -1.5, "work_function_eV": 6.24, "moment_of_the_cell_μB": 1.67, "largest_move_of_a_slab_atom_Å": 1.62, "the_last_copy_is_bonded": "N to 3 Hf; O to 2 Hf", "the_last_copy's_wavenumbers_cm-1": "227 326 345 493 613 893", "structure_Å": "N 7.98 4.52 2.26; O 7.56 3.25 2.51; N 3.74 4.14 2.20; O 5.07 3.94 2.36; N 1.15 8.26 2.43; O 2.52 7.84 2.29; N 8.58 7.94 1.91; O 8.63 9.27 2.34; N 5.02 0.80 1.91; O 4.01 -0.13 2.10; N 5.56 6.69 1.43; O 5.77 7.98 1.95; N 0.75 5.07 2.03; O 0.48 3.77 2.35; N 1.56 1.55 1.12; O 0.22 1.54 1.67"}}, {"copies": 9, "per_nm²": 8.8, "mean_of_all_copies_eV": {"rev-vdW-DF2": -2.2, "r²SCAN+rVV10": -2.41, "optB88-vdW": -2.34, "RPBE": -1.57}, "in_rev-vdW-DF2": {"copies_by_their_bonds": {"N to 2 Hf; O to 2 Hf": 4, "N to 1 Hf": 4, "N to 2 Hf; O to 1 Hf": 1}, "bonds_to_the_slab_Å": {"N–Hf": "2.04 to 2.27", "O–Hf": "2.05 to 2.31"}, "to_the_nearest_other_copy_Å": "2.11 to 2.72", "mean_bader_charge_e": -0.9, "work_function_eV": 6.49, "largest_move_of_a_slab_atom_Å": 0.93, "the_last_copy_is_bonded": "N to 2 Hf; O to 2 Hf", "the_last_copy's_wavenumbers_cm-1": "291 336 409 469 563 845", "structure_Å": "N 6.21 5.62 1.77; O 4.91 6.25 1.83; N -0.02 3.84 1.98; O 0.92 4.57 2.43; N 7.45 2.31 1.80; O 6.77 1.07 1.90; N 4.01 9.43 1.93; O 5.34 8.94 1.97; N 1.36 7.02 2.27; O 1.48 7.10 3.42; N 9.94 9.05 2.32; O 10.17 9.09 3.47; N 9.04 6.73 2.35; O 9.15 6.61 3.52; N 7.88 8.61 2.47; O 7.78 8.60 3.64; N 2.26 2.06 1.88; O 1.44 0.89 1.91"}}], "denser_layers": "The search stopped once further copies bound over 3.5 eV more weakly than a lone one on PET-MAD. The last rows may lie past any real saturation.", "lower_structures": ["In rev-vdW-DF2, with 8 in the cell, a start in which one of the slab's atoms left its site ended 0.48 eV a cell lower, so that layer is at best metastable."], "whether_the_methods_agree_on_further_copies": {"margin_eV": 0.05, "on_each_member's_sign": {"agree": 5, "disagree": 0}, "on_each_pair's_order": {"agree": 7, "disagree": 0, "too_close_to_tell": 3}}, "doubts": ["Some of these results are doubtful; see the notes after them."], "notes_on_the_results": {"doubts": ["The layer of 8 has a force of 0.65 eV/Å in the run that gave its energy.", "With 7 in the cell, the vibrating copy is bonded to a light atom of the slab, which is held still. By the reduced mass that can put the bond's stretch a quarter or more too low.", "With 6, 7, 8, 9 in the cell, atoms of the slab move by up to 1.6 Å, which the listed structures don't show. So those energies include a lifting of atoms or a rebuilding of the face, which wasn't searched for itself. They can lie several eV a cell above the lowest, so no further copy's energy is listed between such a row and the next."]}, "run_times": ["a search for a fragment's layers with the learned potential PET-MAD (98 atoms): 5,262 s on 16 vCPUs (Intel Xeon).", "anneals by molecular dynamics, and relaxations with a learned potential, and not DFT, 9 runs (82 to 98 atoms): 95 to 161 s each on one shared H100.", "relaxations with a learned potential, and not DFT, 9 runs (82 to 98 atoms): 1 to 3 s each on one shared H100.", "rev-vdW-DF2 relaxation of a slab in our DFT code, 38 runs (80 to 98 atoms): 41 to 938 s each on 16 vCPUs (AMD EPYC, Intel Xeon).", "rev-vdW-DF2 single point on a slab in our DFT code, with a search for lower electronic states, 12 runs (80 to 98 atoms): 50 to 1,311 s each on 16 vCPUs (AMD EPYC, Intel Xeon).", "r²SCAN+rVV10 single point on a slab in our DFT code, with a search for lower electronic states, 10 runs (80 to 98 atoms): 185 to 1,052 s each on 16 vCPUs (AMD EPYC, Intel Xeon).", "optB88-vdW single point on a slab in our DFT code, with a search for lower electronic states, 10 runs (80 to 98 atoms): 68 to 755 s each on 16 vCPUs (AMD EPYC, Intel Xeon).", "RPBE single point on a slab in our DFT code, with a search for lower electronic states, 10 runs (80 to 98 atoms): 55 to 542 s each on 16 vCPUs (AMD EPYC, Intel Xeon).", "rev-vdW-DF2 force constants of an adsorbate by finite differences in our DFT code, 9 runs (82 to 98 atoms): 249 to 590 s each on 16 vCPUs (AMD EPYC, Intel Xeon)."]}